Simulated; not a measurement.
{"material": "amorphous SiO₂/largely crystalline HfO₂ with an oxide layer of 50% La and 50% Nb", "family": "dipole layers between amorphous silica and largely crystalline hafnia", "design": {"dopant": "La", "codopant": "Nb", "share": 50}, "added_cations_1e14_per_cm2": {"La": 3.63, "Nb": 3.63}, "method": "Learned potentials made this structure. NEP89 quenched the two films, and PET-MAD relaxed them, and then, with every mass set to 25 u, melted the middle of the stack at 5000 K, held it at 3200 K for 4.5 ps, cooled it to 1400 K in 9 ps and then to 100 K, and relaxed it. r²SCAN at 500 eV (PAW, Γ point, dipole correction) then relaxed it for up to 12 steps, towards 0.12 eV/Å. Atoms tagged 0 stayed where the potentials put them, and those tagged 2 moved as one body. The undoped stacks' and crystalline oxides' values were calculated beforehand in the DFT code, with the same PAW files. A threshold shift is the vacuum step of a blank, which is the same stack with a layer of HfO₂, less this stack's.", "check_against_measurements": "This method missed its check: for six elements, differences between mean shifts were 0.32 V off, where 0.25 was allowed and predicting no change gives 0.44. That supports a large change's direction, and not its size. The other quantities are unchecked. No measured shift was compared for Nb.", "limits": "There is no silicon channel, gate metal or fixed charge, and the layer was put at the interface by hand. The potentials have no explicit long-range electrostatics. PET-MAD's energies favour large dipoles more than r²SCAN's do, so it probably exaggerates differences between layers. The slab's free faces can set its gap. The melt's height is fixed by an assumed volume for each oxide, which the added thickness mostly repeats.", "note": "This is one small glass. Its step scatters from glass to glass by 0.6 to 1.2 V, depending on the layer, so only the mean of many is a prediction. A state's shares are as the DFT code divides it among the atoms, and another division would give other shares.", "zero_of_the_shifts": "The blank only adds HfO₂ to HfO₂, which should shift nothing, yet its vacuum step lies 0.26 ± 0.05 V from that of the stack with no layer, for an unknown cause. So the zero of these shifts is unsure by about that much, and those from the blank were mostly more negative than the measured ones.", "threshold_shift_of_all_cells_V": {"mean": -0.347, "standard_error": 0.067, "cells": 127, "mean_from_the_stack_with_no_layer": -0.077}, "r2SCAN": {"vacuum_step_hafnia_less_silica_eV": -0.668, "slab_gap_eV": 2.375, "highest_filled_state_shares": {"O": 0.96, "Si": 0.0, "Hf": 0.04, "La": 0.0, "Nb": 0.0}, "lowest_empty_state_shares": {"O": 0.34, "Si": 0.02, "Hf": 0.0, "La": 0.01, "Nb": 0.63}, "threshold_shift_V": -0.298, "largest_force_left_eV_per_angstrom": 0.117, "dopants": {"La": {"effective_coordination_number": 5.62, "oxygen_bond_angstrom": 2.46, "share_of_its_oxygens_on_Si": 0.12, "share_of_its_oxygens_on_Hf": 0.71}, "Nb": {"effective_coordination_number": 4.51, "oxygen_bond_angstrom": 1.904, "share_of_its_oxygens_on_Si": 0.31, "share_of_its_oxygens_on_Hf": 0.31}}, "Si_O_Si_bridges": 42, "oxygens_on_one_Si": 12, "O_O_bonds": 0}, "HSE06_on_that_structure": {"vacuum_step_hafnia_less_silica_eV": -0.752, "slab_gap_eV": 3.452}, "structure_from_the_learned_potentials": {"cell_angstrom": [10.5, 10.5, 30.0], "elements": "O Si Si Si O O O Si O O O O O O O Si O O Si Si O O Si O O Si O O Si O Si O Si O Si O O O Si O O O O O Si Si O O O Si O O O O Si O O Si O O O O O Si O Si O Si Si Si O O O O Hf O O O Hf Hf O Hf O Hf Hf O O Hf O O O O Hf O O O O Hf Hf O O O Hf O O Hf O O O O Hf O Hf Hf O O Hf Hf Hf O O O O O O O O O Hf O O Hf Hf Hf Hf O O O O Hf O O O O O O La O O La O La Nb O O O Nb O O La O O Nb Nb O O O O", "tags": "000101011001010100111011011100010111100000010000100101010111101011000101121212111112222212121112122222221121222112121211212212111121221211222111111111111111111111111111", "positions_angstrom": [[7.743, 0.365, 5.736], [9.655, 6.299, 8.355], [7.18, 1.645, 6.612], [8.56, 6.125, 11.093], [1.966, 5.513, 5.939], [2.803, 3.913, 9.911], [10.245, 7.582, 7.57], [1.904, 9.137, 10.513], [0.793, 10.301, 10.894], [6.762, 8.245, 5.542], [7.498, 1.3, 8.19], [8.185, 3.741, 16.114], [8.402, 5.485, 7.705], [9.461, 6.825, 12.261], [0.429, 5.288, 8.277], [9.265, 7.523, 15.683], [3.124, 0.401, 6.963], [3.268, 7.054, 7.701], [0.62, 6.71, 12.146], [3.3, 3.023, 11.174], [6.978, 6.326, 11.048], [9.973, 4.476, 5.985], [5.406, 6.548, 11.321], [5.235, 7.921, 12.115], [5.882, 6.712, 7.529], [10.265, 3.9, 11.699], [0.149, 2.51, 10.965], [7.278, 10.054, 10.264], [1.796, 0.036, 7.833], [5.55, 1.588, 6.412], [4.544, 6.226, 8.287], [1.263, 7.713, 11.011], [3.195, 3.532, 8.379], [9.189, 6.795, 9.781], [3.936, 4.532, 13.424], [8.554, 8.836, 15.097], [7.228, 1.941, 11.49], [1.057, 1.199, 8.727], [6.973, 10.341, 8.738], [4.412, 6.795, 5.403], [4.245, 4.676, 7.905], [9.366, 8.758, 5.551], [4.045, 2.17, 8.488], [4.873, 5.334, 12.298], [7.913, 9.271, 6.131], [8.308, 4.665, 6.307], [7.144, 5.593, 5.504], [2.264, 9.379, 8.878], [2.828, 3.699, 12.579], [2.872, 6.86, 6.123], [5.365, 10.351, 8.38], [4.66, 6.485, 9.891], [7.734, 9.245, 7.78], [3.236, 9.368, 11.415], [6.051, 6.814, 5.918], [2.585, 1.597, 10.969], [7.751, 3.126, 6.282], [7.077, 0.302, 11.686], [9.178, 6.037, 15.019], [1.227, 6.883, 13.619], [0.792, 5.151, 11.604], [1.903, 3.441, 7.367], [8.852, 4.491, 11.097], [0.908, 4.65, 6.844], [9.952, 3.612, 13.321], [4.484, 9.325, 12.446], [0.64, 10.018, 6.862], [0.274, 8.526, 6.371], [4.538, 0.976, 7.53], [1.096, 1.313, 10.37], [1.712, 7.989, 5.733], [7.469, 2.567, 13.969], [9.203, 9.961, 17.891], [2.172, 5.808, 22.776], [7.416, 9.384, 16.908], [10.145, 2.312, 22.569], [1.087, 9.592, 18.88], [2.173, 9.308, 22.779], [7.579, 2.166, 20.327], [1.192, 5.803, 20.195], [3.655, 0.591, 20.495], [7.96, 5.843, 20.522], [9.028, 2.534, 18.994], [3.638, 9.307, 24.176], [6.303, 0.564, 23.074], [7.418, 2.315, 22.777], [4.89, 5.813, 22.592], [6.303, 7.562, 23.075], [1.071, 1.31, 14.32], [4.933, 0.561, 24.549], [4.745, 4.683, 17.174], [7.749, 4.064, 24.593], [2.398, 9.424, 20.402], [1.542, 4.703, 16.619], [1.566, 4.009, 21.013], [7.415, 9.313, 22.78], [4.921, 0.224, 17.178], [3.638, 2.306, 24.176], [8.895, 2.312, 24.157], [10.187, 7.562, 24.524], [7.747, 0.565, 24.592], [10.144, 5.811, 22.569], [3.637, 5.807, 24.174], [4.89, 9.312, 22.593], [9.151, 7.844, 19.955], [10.32, 0.914, 18.951], [2.49, 7.556, 24.593], [1.308, 2.395, 18.81], [2.49, 4.057, 24.592], [4.934, 7.558, 24.55], [1.058, 0.557, 23.057], [3.826, 2.871, 19.098], [10.247, 8.183, 18.279], [1.058, 4.057, 23.055], [8.937, 0.481, 20.429], [2.49, 0.557, 24.597], [1.876, 6.397, 15.496], [8.895, 5.811, 24.157], [4.06, 9.209, 15.995], [0.595, 6.405, 18.389], [10.189, 4.059, 24.525], [10.485, 1.568, 16.806], [10.186, 0.562, 24.525], [4.934, 4.061, 24.551], [6.732, 7.527, 20.989], [4.891, 2.314, 22.594], [6.443, 0.453, 20.943], [2.907, 5.463, 19.064], [7.864, 9.249, 20.608], [1.497, 7.638, 20.922], [2.173, 2.306, 22.779], [2.451, 2.282, 20.467], [1.058, 7.558, 23.055], [8.894, 9.311, 24.157], [5.17, 0.182, 19.216], [7.417, 5.812, 22.778], [7.356, 0.614, 15.969], [6.361, 1.854, 18.771], [7.748, 7.562, 24.591], [6.303, 4.063, 23.075], [10.143, 9.312, 22.569], [3.216, 2.55, 16.348], [5.776, 8.235, 16.559], [7.076, 4.026, 20.966], [4.116, 9.383, 14.026], [9.748, 5.072, 20.002], [9.822, 4.307, 17.792], [6.729, 9.319, 18.907], [7.245, 4.931, 13.216], [5.926, 2.361, 16.442], [4.912, 2.916, 11.289], [5.16, 6.833, 18.472], [1.683, 1.418, 16.0], [3.148, 7.511, 16.466], [7.097, 5.741, 18.821], [3.967, 8.873, 19.283], [6.371, 3.278, 12.514], [2.329, 10.246, 16.343], [1.167, 0.663, 20.854], [9.175, 0.662, 14.454], [3.364, 5.44, 14.556], [5.031, 3.4, 13.965], [3.165, 4.034, 17.761], [8.532, 4.33, 14.389], [0.317, 7.762, 16.11], [5.536, 0.04, 12.168], [8.554, 7.483, 17.168], [8.199, 10.348, 12.695]]}, "structure_after_r2SCAN": {"cell_angstrom": [10.5, 10.5, 30.0], "elements": "O Si Si Si O O O Si O O O O O O O Si O O Si Si O O Si O O Si O O Si O Si O Si O Si O O O Si O O O O O Si Si O O O Si O O O O Si O O Si O O O O O Si O Si O Si Si Si O O O O Hf O O O Hf Hf O Hf O Hf Hf O O Hf O O O O Hf O O O O Hf Hf O O O Hf O O Hf O O O O Hf O Hf Hf O O Hf Hf Hf O O O O O O O O O Hf O O Hf Hf Hf Hf O O O O Hf O O O O O O La O O La O La Nb O O O Nb O O La O O Nb Nb O O O O", "tags": "000101011001010100111011011100010111100000010000100101010111101011000101121212111112222212121112122222221121222112121211212212111121221211222111111111111111111111111111", "positions_angstrom": [[7.743, 0.365, 5.736], [9.655, 6.299, 8.355], [7.18, 1.645, 6.612], [8.554, 6.143, 11.071], [1.966, 5.513, 5.939], [2.789, 3.902, 9.903], [10.245, 7.582, 7.57], [1.886, 9.127, 10.503], [0.753, 10.274, 10.868], [6.762, 8.245, 5.542], [7.498, 1.3, 8.19], [8.201, 3.661, 16.046], [8.402, 5.485, 7.705], [9.485, 6.8, 12.234], [0.429, 5.288, 8.277], [9.304, 7.449, 15.564], [3.124, 0.401, 6.963], [3.268, 7.054, 7.701], [0.641, 6.654, 12.086], [3.257, 3.012, 11.178], [6.98, 6.395, 11.053], [9.973, 4.476, 5.985], [5.401, 6.538, 11.314], [5.15, 7.878, 12.129], [5.882, 6.712, 7.529], [10.214, 3.883, 11.614], [0.057, 2.484, 10.881], [7.268, 10.011, 10.25], [1.796, 0.036, 7.833], [5.55, 1.588, 6.412], [4.544, 6.226, 8.287], [1.273, 7.684, 10.968], [3.195, 3.532, 8.379], [9.178, 6.824, 9.762], [3.959, 4.52, 13.39], [8.608, 8.772, 14.981], [7.205, 1.891, 11.438], [1.057, 1.199, 8.727], [6.973, 10.341, 8.738], [4.412, 6.795, 5.403], [4.245, 4.676, 7.905], [9.366, 8.758, 5.551], [4.045, 2.17, 8.488], [4.898, 5.274, 12.232], [7.913, 9.271, 6.131], [8.308, 4.665, 6.307], [7.144, 5.593, 5.504], [2.264, 9.379, 8.878], [2.805, 3.732, 12.569], [2.872, 6.86, 6.123], [5.365, 10.351, 8.38], [4.663, 6.481, 9.88], [7.734, 9.245, 7.78], [3.204, 9.391, 11.408], [6.051, 6.814, 5.918], [2.504, 1.605, 11.002], [7.751, 3.126, 6.282], [7.069, 0.257, 11.672], [9.204, 5.956, 14.918], [1.286, 6.783, 13.541], [0.764, 5.111, 11.499], [1.903, 3.441, 7.367], [8.817, 4.505, 11.01], [0.908, 4.65, 6.844], [9.934, 3.564, 13.23], [4.449, 9.306, 12.436], [0.64, 10.018, 6.862], [0.274, 8.526, 6.371], [4.538, 0.976, 7.53], [1.046, 1.295, 10.363], [1.712, 7.989, 5.733], [7.438, 2.504, 13.91], [9.255, 9.87, 17.781], [2.177, 5.704, 22.636], [7.472, 9.299, 16.792], [10.15, 2.208, 22.429], [1.138, 9.489, 18.758], [2.178, 9.204, 22.639], [7.618, 2.06, 20.214], [1.272, 5.718, 20.065], [3.679, 0.5, 20.334], [8.038, 5.735, 20.409], [9.082, 2.436, 18.912], [3.643, 9.203, 24.036], [6.308, 0.46, 22.934], [7.423, 2.211, 22.637], [4.895, 5.709, 22.452], [6.308, 7.458, 22.935], [1.141, 1.287, 14.236], [4.938, 0.457, 24.409], [4.846, 4.598, 17.078], [7.754, 3.96, 24.453], [2.444, 9.326, 20.274], [1.618, 4.612, 16.507], [1.616, 3.916, 20.874], [7.42, 9.209, 22.639], [4.949, 0.154, 17.08], [3.643, 2.202, 24.036], [8.9, 2.208, 24.017], [10.192, 7.458, 24.384], [7.752, 0.461, 24.452], [10.149, 5.707, 22.429], [3.642, 5.703, 24.034], [4.895, 9.208, 22.453], [9.204, 7.746, 19.834], [10.353, 0.813, 18.839], [2.495, 7.452, 24.452], [1.36, 2.296, 18.656], [2.495, 3.953, 24.452], [4.939, 7.454, 24.409], [1.064, 0.453, 22.917], [3.875, 2.839, 19.032], [10.304, 8.088, 18.163], [1.063, 3.953, 22.914], [8.967, 0.366, 20.304], [2.495, 0.453, 24.457], [1.921, 6.333, 15.446], [8.9, 5.707, 24.017], [4.061, 9.144, 15.958], [0.649, 6.313, 18.258], [10.194, 3.955, 24.385], [10.501, 1.49, 16.683], [10.191, 0.458, 24.385], [4.939, 3.957, 24.41], [6.767, 7.411, 20.842], [4.896, 2.21, 22.453], [6.474, 0.34, 20.815], [2.983, 5.416, 18.942], [7.909, 9.136, 20.494], [1.538, 7.548, 20.788], [2.178, 2.202, 22.638], [2.479, 2.191, 20.341], [1.063, 7.454, 22.914], [8.899, 9.207, 24.017], [5.219, 0.084, 19.107], [7.422, 5.708, 22.637], [7.43, 0.545, 15.894], [6.398, 1.764, 18.665], [7.753, 7.458, 24.451], [6.308, 3.959, 22.935], [10.148, 9.208, 22.429], [3.305, 2.473, 16.27], [5.81, 8.176, 16.441], [7.127, 3.924, 20.834], [4.072, 9.369, 14.005], [9.826, 4.973, 19.881], [9.887, 4.194, 17.694], [6.782, 9.215, 18.781], [7.252, 4.863, 13.127], [5.967, 2.28, 16.337], [4.862, 2.84, 11.271], [5.278, 6.762, 18.354], [1.732, 1.386, 15.922], [3.164, 7.445, 16.446], [7.231, 5.631, 18.691], [4.02, 8.773, 19.157], [6.347, 3.223, 12.464], [2.333, 10.199, 16.27], [1.194, 0.567, 20.718], [9.242, 0.611, 14.39], [3.481, 5.471, 14.529], [5.022, 3.353, 13.908], [3.255, 3.975, 17.662], [8.522, 4.251, 14.325], [0.354, 7.693, 15.99], [5.536, -0.011, 12.168], [8.594, 7.415, 17.048], [8.209, 10.303, 12.651]]}, "run_times": ["melt and quench of 2 cells with the learned potential PET-MAD, 64 runs (168 atoms): 2,417 to 5,120 s each on 4 vCPUs (AMD EPYC, Intel Xeon).", "r²SCAN relaxation, 127 runs (168 atoms): 125 to 1,059 s each on 16 vCPUs (AMD EPYC, Intel Xeon).", "HSE06 single point, 4 runs (168 atoms): 414 to 1,059 s each on 16 vCPUs (AMD EPYC, Intel Xeon)."]}